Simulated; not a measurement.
{"formula": "AgAuZn2", "space_group": "Fm-3m", "property": "surface energy and work function", "of": {"face": "(1 1 1)", "termination": "half a plane of Ag, with Zn at 0.91 Å beneath it as cut"}, "method": {"name": "r²SCAN on a slab", "program": "dft", "known_error": "In our r²SCAN tests, work functions were 0.2 eV too low on average and up to 0.7 (37 faces of 16 crystals), and five elements' mean surface energies within 21% of measurement; compounds' are untested."}, "notes": ["The surface stress is rough: in our test on one face of a metal, it went from 0.8 to 1.9 N/m with the mesh and the thickness.", "The cut leaves half of one plane on each side, and a face that ends in a whole plane can have very different values.", "The cut breaks 23.4 Ag–Zn (2.72 Å), 17.5 Ag–Au (3.14 Å), 17.5 Zn–Zn (3.14 Å) and 11.7 Au–Zn (2.72 Å) bonds per nm², for the two new faces together.", "The slab is bare and stoichiometric. A learned potential (PET-OMat) chose its cut and starting positions, from which r²SCAN relaxed it, with its middle held. A reconstruction may have been missed, and no other thickness was tried.", "The values leave out spin–orbit coupling."], "caution": "Some of these results are doubtful; see the notes after them.", "structure": {"cell": {"a": 6.283}, "sites": [["Ag", "4a", 0, 0, 0], ["Au", "4b", 0.5, 0.5, 0.5], ["Zn", "8c", 0.25, 0.25, 0.25]], "relaxed_in": "r²SCAN", "starting_structure": "a measured one from the Crystallography Open Database", "slab": {"atoms": 32, "thickness_A": 14.5, "surface_cell": {"a": 4.44, "b": 7.7, "gamma": 90.0}}}, "values": {"surface_energy_J_per_m2": 1.04, "work_function_eV": 4.22, "tensile_surface_stress_averaged_over_directions_N_per_m": 1.7, "outer_atoms_move_out_from_slab_middle_A": {"Ag": -0.25}}, "ground_state": {"method": "r²SCAN", "program": "dft", "energy_above_hull_meV_per_atom": 0, "magnetic_order": "none"}, "notes_on_the_results": {"notes": ["Relaxing moves Zn atoms by up to 1.1 Å, so the values are of a face that has rearranged, and may no longer end as it was cut.", "Another cut of this face gives 1.07 J/m², as the mean of its two sides.", "The remaining notes are on the crystal's structure and ground state.", "Learned potentials relaxed some other structures of this formula and put them higher, and DFT didn't calculate them, so one may still be lower."]}, "run_times": {"this_property": ["The learned potential PET-OMat, first guess at the structure, which DFT may not use (4 atoms): 8 s on 4 vCPUs (AMD EPYC).", "The learned potential PET-OMat, screening and relaxations of candidate slabs, 3 runs (at most 112 atoms): from 43 s (1 face) to 4.1 min (8 faces) on 16 vCPUs (AMD EPYC), summing to 5.5 min.", "r²SCAN relaxation in a fixed cell, 4 runs (cell with vacuum): from 26 s (16 atoms, 81 k-points, 8 steps) to 67 s (32 atoms, 45 k-points, 9 steps) on 16 vCPUs (AMD EPYC), summing to 3.0 min.", "r²SCAN single point, 6 runs: from 14 s (16 atoms, 169 k-points, cell with vacuum) to 67 s (32 atoms, 104 k-points, cell with vacuum) on 16 vCPUs (AMD EPYC), summing to 4.0 min.", "r²SCAN single point, 2 runs (4 atoms): 38 s (3,042 k-points) and 52 s (3,510 k-points) on 4 vCPUs (AMD EPYC).", "Together these used 3.5 vCPU-hours.", "These runs were for 4 cuts of its faces together."]}}